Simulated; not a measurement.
{"formula": "C4H12AlLi", "space_group": "P2_1/c", "property": "refractive index and optical absorption", "method": {"name": "r²SCAN+rVV10 by independent particles, moved to HSE06's gap, without excitons, local fields, phonons or spin–orbit coupling", "program": "dft", "known_error": "In our tests on 54 crystals with direct gaps over 1.2 eV, it missed the refractive index measured below the gap by 3% on average, while Abbe numbers were about a quarter too high, and absorption near the edge was often only half the measured."}, "notes": ["Local fields would lower the index and the absorption most for light polarised perpendicular to its layers. In our tests on four layered semiconductors, that index less the one within the layers was 0.2 to 0.6 too high, so a large birefringence may be half the real one, and a small one many times too small or of the wrong sign.", "The remaining notes are on the crystal's structure and ground state.", "The gap in r²SCAN+rVV10 is typically 20 to 30% too narrow, by our tests."], "values": {"refractive_index_at_long_wavelengths": 1.56, "electronic_permittivity": 2.44, "refractive_index_at_589_nm": 1.58, "refractive_index_at_589_nm_by_polarisation": {"at 4° from a": 1.57, "along b": 1.58, "nearly perpendicular to the ab plane": 1.59}, "birefringence_at_long_wavelengths": 0.009, "birefringence_at_589_nm": 0.011, "abbe_number": 48, "onset_of_direct_absorption_at_1_per_μm_eV": 5.9, "onset_above_band_gap_eV": 0.04, "onset_of_direct_absorption_at_10_per_μm_eV": 7.06, "direct_absorption_at_589_nm_per_μm": 0, "efficiency_of_an_ideal_solar_cell_0.5_μm_thick_by_direct_absorption_percent": 0.0}, "structure": {"cell": {"a": 6.199, "b": 11.378, "c": 10.473, "beta": 117.81}, "sites": [["Li", "4e", 0.1671, 0.0651, 0.2731], ["Al", "4e", 0.2046, 0.6929, 0.254], ["C", "4e", 0.0949, 0.1558, 0.4363], ["C", "4e", 0.1968, 0.6337, 0.7849], ["C", "4e", 0.201, 0.6027, 0.4203], ["C", "4e", 0.5048, 0.6429, 0.241], ["H", "4e", 0.0306, 0.6096, 0.791], ["H", "4e", 0.0482, 0.6082, 0.4458], ["H", "4e", 0.0421, 0.1931, 0.5142], ["H", "4e", 0.1424, 0.0642, 0.4724], ["H", "4e", 0.1976, 0.5926, 0.6903], ["H", "4e", 0.2498, 0.5096, 0.4248], ["H", "4e", 0.2648, 0.2015, 0.4584], ["H", "4e", 0.3578, 0.6052, 0.8831], ["H", "4e", 0.3528, 0.6434, 0.5144], ["H", "4e", 0.388, 0.0859, 0.1663], ["H", "4e", 0.4479, 0.5934, 0.1404], ["H", "4e", 0.6148, 0.7189, 0.2428]], "relaxed_in": "r²SCAN+rVV10", "starting_structure": "a measured one from the Crystallography Open Database"}, "ground_state": {"method": "r²SCAN+rVV10", "program": "dft", "energy_above_hull_meV_per_atom": 45, "magnetic_order": "none"}, "notes_on_the_results": {"notes": ["Every transition is moved up by 0.95 eV, which makes the least direct gap 5.85 eV, as in HSE06. That is also its band gap.", "The transition across r²SCAN+rVV10's least direct gap, at Γ, is allowed: its Kane energy 2|p|²/m is 1.21 eV, as a mean over polarisations.", "Some polarisation reaches 1 per μm at 5.86 eV, and at 6.20 eV all of them do, a spread of 0.34 eV. The first polarisation lies perpendicular to the ab plane and the last along a, 88° apart.", "Up to 13 eV, the mean ε₂, smoothed by 0.1 eV, has peaks of 1.8 at 8.0 eV and 4.1 at 11.7 eV.", "The onsets share the error of HSE06's gap. In our tests on crystals other than halides to which it gave 4 to 6 eV, HSE06 missed 14 measured band gaps by 0.4 eV on average, nearly always too narrow, and 28 edges of absorption by as much, either way.", "The remaining notes are on the crystal's structure and ground state.", "Its volume ends 7% smaller than in the measured structure from which it began. The calculation leaves out thermal and zero-point expansion."]}, "run_times": {"this_property": ["HSE06 single point with band energies (72 atoms, 12 k-points, bands at 6 k-points): 24 s on 32 vCPUs (AMD EPYC).", "r²SCAN+rVV10 single point with independent-particle optics (72 atoms, 36 k-points, 233 bands, k·p interpolation between the k-points): 45 s on 16 vCPUs (AMD EPYC).", "r²SCAN+rVV10 single point with independent-particle optics (72 atoms, 36 k-points, 1 k-point for the optics, 113 empty bands): 21 s on 16 vCPUs (AMD EPYC).", "Together these used 30 vCPU-minutes."]}}